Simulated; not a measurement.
{"property": "binding energies and charge levels of a defect pair", "host": "monoclinic HfO₂", "formula": "HfO2", "space_group": "P2_1/c", "defect": "Sc on a site of Hf next to an interstitial Cu", "symbol": "Sc_Hf–Cu_i", "method": "The defects' values and the gaps are calculated by DFT, and not measured. The main ones are the hybrid HSE06's, with PBE0's and r²SCAN's beside them where those were obtained. The program is the DFT code, a plane-wave PAW code, at 420 eV, with one mean-value k-point in each supercell. In every functional the cell is held at r²SCAN's lattice, and the host's sites and the distances between them are r²SCAN's. At each charge r²SCAN relaxed many starts in the small cell (sites, bonds made or broken, spins and random moves), and the best of those in the main cell. HSE06 then relaxed the best few at the charges that might be stable, with further starts where a carrier might settle on one atom. PBE0, whose gap is wider, relaxed HSE06's lowest states again. Charged cells have Kumagai and Oba's correction (Phys. Rev. B 89, 195205), by our own code, with the static permittivity. Band edges are the perfect crystal's in the same functional, a hybrid's from a coarse mesh plus r²SCAN's change to a fine one, and they aren't shifted to the measured gap. As a check of the size, r²SCAN's lowest structures were relaxed again in the large cell. There is no spin–orbit coupling, dispersion term or vibrational energy. Each run's spin is collinear and fixed. Open shells with no net spin were tried only on dangling bonds in a covalent crystal, or where some moments had turned over by themselves. Holes on separate anions were mostly tried only with parallel spins, so their net spin is undecided.", "known_error": "Against 60 measured levels of pairs, most of them in Si and none a deep one in an oxide, this method's HSE06 missed by 0.09 eV on average and by at most 0.42, so close levels or spins may be in the wrong order, and 14 of the 60 came out metastable or at or beyond a band's edge. Against 18 measured binding energies HSE06 missed by 0.21 eV on average and by at most 0.74, nearly always binding too strongly. Other functionals' values weren't checked against measurements. Levels in wide-gap oxides and nitrides are probably less sure, since they move with the share of exact exchange. The large cell moved about 95% of r²SCAN's levels and bindings by 0.09 eV or less, though it tends to move a layered host's further. Searching 61 defects again, with three times the random moves, found a lower state in HSE06 for 5 of them, by 0.2 to 0.5 eV, and at 7 of 183 stable charges.", "definitions": "The two parts are nearest neighbours of their kinds of site, and an interstitial lies beside its partner or on an atom beside it. A binding energy is the separate parts' energy less the pair's, so it's positive where they attract. At a fixed charge the parts share it in the cheapest way that their counted states allow, which may leave a hole (h⁺) or an electron (e⁻) to the crystal. At a given Fermi level each has its own stable charge, and electrons come and go at that level. A neutral defect is the lowest of its neutral state and its charged ones with their carriers given to the crystal, at the band's edge or self-trapped. Each charge has the lowest sites, shape and spin that were found for it, so a level may join states on unlike sites. Levels are thermodynamic. Stable charges, structures and unlabelled values are HSE06's. A level at or just beyond an edge is of a localised state, and may lie inside the real gap, above all where HSE06's is too narrow. Another functional's values are for the same charges, from its own valence band, and may lie outside its own gap. They're left out where no such state was obtained in it, or its lowest isn't counted. A state isn't counted if a carrier has over 30% of its weight spread on the far half of the atoms, so shallow, hydrogen-like levels are missing, and such a donor or acceptor shows as charged across the gap. Nor is one in which the host breaks down at an extreme charge, by joining its anions with more holes than the parts bring or by further atoms leaving their sites, though most that have a milder charge's shape do count, as do most pairs with v_O at +2. Such states weren't searched in full. A state's energy is its cell's less the perfect cell's, with its electrons exchanged at the valence band's top and no reservoir for its atoms. Its nearest atoms are in Å from its middle. An atom's moment is the spin in its share of the cell, which can be a neighbour's dangling bond's. A small v is a vacancy.", "notes_with_values_in_HSE06_unless_they_name_another_method": ["Some of these results are doubtful; see the notes after them."], "band_gap_eV": {"HSE06": 5.69, "PBE0": 6.45, "r2SCAN": 4.59}, "binding_energies": {"at_fixed_charge": [{"reaction": "Sc_Hf(-1) + Cu_i(+3) → Sc_Hf–Cu_i(+2)", "binding_eV": {"HSE06": 1.19, "PBE0": 1.19, "r2SCAN": 1.15, "r2SCAN_in_the_large_cell": 1.14}}, {"reaction": "Sc_Hf(-1) + Cu_i(+2) → Sc_Hf–Cu_i(+1)", "binding_eV": {"HSE06": 0.9, "PBE0": 0.9, "r2SCAN": 0.87, "r2SCAN_in_the_large_cell": 0.86}}, {"reaction": "Sc_Hf(-1) + Cu_i(+1) → Sc_Hf–Cu_i(0)", "binding_eV": {"HSE06": 0.51, "PBE0": 0.51, "r2SCAN": 0.48, "r2SCAN_in_the_large_cell": 0.47}}, {"reaction": "Sc_Hf(-1) + Cu_i(-1) → Sc_Hf–Cu_i(-2)", "binding_eV": {"HSE06": 0.12, "PBE0": 0.13, "r2SCAN": 0.13, "r2SCAN_in_the_large_cell": 0.11}}], "by_fermi_level_in_HSE06": [{"fermi_level": "the host's own trapped hole's", "reaction": "Sc_Hf(+1) + Cu_i(+3) + 2 e⁻ → Sc_Hf–Cu_i(+2)", "doubt": "Undecided, since in HSE06 it would move by -1.1 eV with the rearranged states that aren't counted.", "binding_eV": {"HSE06": 0.58}}, {"fermi_level": "mid-gap", "reaction": "Sc_Hf(-1) + Cu_i(+1) → Sc_Hf–Cu_i(0)", "binding_eV": {"HSE06": 0.51}}, {"fermi_level": "the conduction band's bottom", "reaction": "Sc_Hf(-1) + Cu_i(-1) → Sc_Hf–Cu_i(-2)", "binding_eV": {"HSE06": 0.12}}], "between_neutral_defects_in_HSE06": {"binding_eV": {"HSE06": 4.95}, "with_their_carriers_in_the_crystal": []}}, "stable_charges_in_HSE06": [2, 1, 0, -2], "charge_transition_levels": [{"transition": "(+2/+1)", "above_valence_band_eV": {"HSE06": 0.88, "PBE0": 1.25, "r2SCAN": 0.59, "r2SCAN_in_the_large_cell": 0.61}, "below_conduction_band_in_HSE06_eV": 4.81}, {"transition": "(+1/0)", "above_valence_band_eV": {"HSE06": 2.79, "PBE0": 3.18, "r2SCAN": 2.07, "r2SCAN_in_the_large_cell": 2.08}, "below_conduction_band_in_HSE06_eV": 2.89}, {"transition": "(0/-2)", "above_valence_band_eV": {"HSE06": 5.04, "PBE0": 5.44, "r2SCAN": 4.19, "r2SCAN_in_the_large_cell": 4.19}, "below_conduction_band_in_HSE06_eV": 0.64}], "levels_of_metastable_charges_between": [{"transition": "(0/-1)", "above_valence_band_eV": {"HSE06": 5.21, "r2SCAN": 4.33}, "below_conduction_band_in_HSE06_eV": 0.48}, {"transition": "(-1/-2)", "above_valence_band_eV": {"HSE06": 4.88, "r2SCAN": 4.05}, "below_conduction_band_in_HSE06_eV": 0.81}], "parts_alone": {"Sc_Hf": {"stable_charges_in_HSE06": [1, 0, -1], "charge_transition_levels": [{"transition": "(+1/0)", "above_valence_band_eV": {"HSE06": 0.27, "PBE0": 0.65}, "below_conduction_band_in_HSE06_eV": 5.42}, {"transition": "(0/-1)", "above_valence_band_eV": {"HSE06": 0.56, "PBE0": 0.94}, "below_conduction_band_in_HSE06_eV": 5.13}]}, "Cu_i": {"stable_charges_in_HSE06": [3, 2, 1, -1], "charge_transition_levels": [{"transition": "(+3/+2)", "above_valence_band_eV": {"HSE06": 0.58, "PBE0": 0.96, "r2SCAN": 0.31, "r2SCAN_in_the_large_cell": 0.33}, "below_conduction_band_in_HSE06_eV": 5.1}, {"transition": "(+2/+1)", "above_valence_band_eV": {"HSE06": 2.4, "PBE0": 2.79, "r2SCAN": 1.68, "r2SCAN_in_the_large_cell": 1.69}, "below_conduction_band_in_HSE06_eV": 3.28}, {"transition": "(+1/-1)", "above_valence_band_eV": {"HSE06": 4.85, "PBE0": 5.25, "r2SCAN": 4.02, "r2SCAN_in_the_large_cell": 4.01}, "below_conduction_band_in_HSE06_eV": 0.84}], "levels_of_metastable_charges_between": [{"transition": "(+1/0)", "above_valence_band_eV": {"HSE06": 5.0, "PBE0": 5.4, "r2SCAN": 4.15, "r2SCAN_in_the_large_cell": 4.14}, "below_conduction_band_in_HSE06_eV": 0.69}, {"transition": "(0/-1)", "above_valence_band_eV": {"HSE06": 4.71, "PBE0": 5.1, "r2SCAN": 3.88, "r2SCAN_in_the_large_cell": 3.87}, "below_conduction_band_in_HSE06_eV": 0.98}]}}, "states": [{"method": "HSE06", "charge": 2, "stable_for_fermi_levels_eV": [0.0, 0.88], "net_spin_μB": 0, "structure": "One Sc lies 0.33 Å from a 7-fold site of Hf, with 7 O at 2.03 to 2.30 Å and 1 Cu at 2.55 Å. One Cu lies between the sites, with 4 O at 1.80 to 1.82 Å, 1 Sc at 2.55 Å and 1 Hf at 2.61 Å. Those two atoms are 2.55 Å apart.", "energy_eV": {"HSE06": 6960.652}, "of_which_Kumagai_Oba_correction_eV": 0.396, "nearest_atoms": ["Sc 0.95 0.11 -0.85", "Cu -0.95 -0.11 0.85", "O -0.53 1.47 0.10", "O -1.02 -0.90 -0.77", "O -1.43 -1.67 1.63", "O -0.97 0.68 2.49", "O 2.36 1.28 -1.71", "O 1.83 -1.44 -1.90", "O -0.04 0.77 -2.56", "O 1.34 -1.35 0.75", "O 1.85 1.20 0.96", "Hf -2.92 -0.33 2.54", "O -3.32 1.13 1.01", "Hf 0.32 2.35 1.95"], "next_state_found": {"method": "HSE06", "higher_by_eV": {"HSE06": 0.28}, "net_spin_μB": 0, "structure": "One Cu lies between the sites, with 4 O at 1.80 to 1.82 Å and 2 Hf at 2.58 Å. One Sc lies on a 7-fold site of Hf, with 7 O at 2.04 to 2.27 Å. Those two atoms are 2.99 Å apart."}}, {"method": "HSE06", "charge": 1, "stable_for_fermi_levels_eV": [0.88, 2.79], "net_spin_μB": 1, "structure": "One Cu lies between the sites, with 4 O at 1.90 to 1.93 Å, 1 Sc at 2.51 Å and 1 Hf at 2.59 Å. One Sc lies 0.30 Å from a 7-fold site of Hf, with 7 O at 2.04 to 2.33 Å and 1 Cu at 2.51 Å. Those two atoms are 2.51 Å apart. Its largest moments, in μB, are 0.64 on Cu.", "energy_eV": {"HSE06": 6961.528}, "of_which_Kumagai_Oba_correction_eV": 0.107, "nearest_atoms": ["Cu -0.91 0.12 0.86", "Sc 0.91 -0.12 -0.86", "O -0.49 -1.56 0.08", "O -1.03 0.94 -0.86", "O -1.47 1.75 1.68", "O -0.96 -0.71 2.59", "O 2.35 -1.28 -1.71", "O -0.03 -0.78 -2.59", "O 1.82 1.44 -1.90", "O 1.34 1.34 0.75", "O 1.86 -1.20 0.98", "Hf -2.86 0.32 2.53", "O -3.31 -1.14 1.02", "Hf 0.31 -2.33 1.95", "Hf -2.26 2.53 -0.22"], "next_state_found": {"method": "HSE06", "higher_by_eV": {"HSE06": 0.3}, "net_spin_μB": 1, "structure": "One Cu lies between the sites, with 4 O at 1.90 to 1.93 Å and 2 Hf at 2.54 Å. One Sc lies on a 7-fold site of Hf, with 7 O at 2.04 to 2.27 Å. Those two atoms are 2.95 Å apart. Its largest moments, in μB, are 0.63 on Cu and 0.10 on O."}}, {"method": "HSE06", "charge": 0, "stable_for_fermi_levels_eV": [2.79, 5.04], "net_spin_μB": 0, "structure": "One Sc lies on a 7-fold site of Hf, with 7 O at 2.04 to 2.41 Å and 1 Cu at 2.44 Å. One Cu lies between the sites, with 5 O at 2.00 to 2.24 Å, 1 Sc at 2.44 Å and 2 Hf at 2.65 to 2.82 Å. Those two atoms are 2.44 Å apart.", "energy_eV": {"HSE06": 6964.323}, "of_which_Kumagai_Oba_correction_eV": 0, "nearest_atoms": ["Sc 0.63 0.26 -1.01", "Cu -0.63 -0.26 1.01", "O -1.72 -1.82 1.64", "O -1.14 0.91 2.56", "O -0.22 0.90 -2.76", "O 1.16 -1.22 0.64", "O 2.16 1.39 -1.85", "O -0.64 1.70 -0.06", "O -1.19 -0.87 -1.06", "O 1.65 -1.33 -2.03", "O 1.74 1.32 0.85", "Hf -2.93 -0.20 2.32", "O 0.72 -1.33 3.23", "Hf 0.10 -2.86 1.85", "Hf 0.13 2.41 1.79"], "next_state_found": {"method": "HSE06", "higher_by_eV": {"HSE06": 0.06}, "net_spin_μB": 0, "structure": "One Sc lies on a 7-fold site of Hf, with 7 O at 2.11 to 2.29 Å and 1 Cu at 2.63 Å. One Cu lies between the sites, with 4 O at 1.90 to 2.47 Å, 3 Hf at 2.59 to 2.84 Å and 1 Sc at 2.63 Å. Those two atoms are 2.63 Å apart."}}, {"method": "HSE06", "charge": -1, "stable_for_fermi_levels_eV": null, "net_spin_μB": 1, "structure": "One Sc lies on a 7-fold site of Hf, with 7 O at 2.11 to 2.31 Å and 1 Cu at 2.58 Å. One Cu lies between the sites, with 4 O at 1.94 to 2.43 Å, 1 Sc at 2.58 Å and 3 Hf at 2.58 to 2.75 Å. Those two atoms are 2.58 Å apart. Its largest moments, in μB, are 0.26 on Cu, 0.16 on Hf and 0.10 on Hf.", "energy_eV": {"HSE06": 6969.53}, "of_which_Kumagai_Oba_correction_eV": 0.062}, {"method": "HSE06", "charge": -2, "stable_for_fermi_levels_eV": [5.04, 5.69], "net_spin_μB": 0, "structure": "One Sc lies on a 7-fold site of Hf, with 7 O at 2.10 to 2.34 Å and 1 Cu at 2.54 Å. One Cu lies between the sites, with 4 O at 1.94 to 2.44 Å, 1 Sc at 2.54 Å and 4 Hf at 2.56 to 2.84 Å. Those two atoms are 2.54 Å apart.", "energy_eV": {"HSE06": 6974.411}, "of_which_Kumagai_Oba_correction_eV": 0.285, "nearest_atoms": ["Sc 1.20 -0.02 -0.42", "Cu -1.20 0.02 0.42", "O -0.07 1.59 0.36", "O -0.40 -1.32 -0.83", "O 2.69 1.18 -1.33", "O 0.33 0.69 -2.24", "O 2.24 -1.54 -1.55", "O 1.74 -1.46 1.12", "O 2.23 1.10 1.35", "O -2.45 1.20 -1.29", "O -3.07 1.23 1.41", "Hf -2.30 -0.39 2.69", "Hf -1.84 -2.46 0.22", "O -1.18 -2.07 2.19", "Hf -1.86 2.68 0.16", "O -0.56 0.71 3.03", "Hf -3.97 0.01 -0.23", "Hf -1.35 -0.43 -2.50", "O -3.64 -1.51 1.20"], "next_state_found": {"method": "HSE06", "higher_by_eV": {"HSE06": 0.13}, "net_spin_μB": 0, "structure": "One Sc lies on a 7-fold site of Hf, with 7 O at 2.03 to 2.34 Å and 1 Cu at 2.70 Å. One Cu lies between the sites, with 4 O at 1.93 to 2.35 Å, 4 Hf at 2.56 to 2.76 Å and 1 Sc at 2.70 Å. Those two atoms are 2.70 Å apart."}}, {"method": "HSE06", "charge": -4, "stable_for_fermi_levels_eV": null, "net_spin_μB": 0, "structure": "One Cu lies between the sites, with 4 O at 2.02 to 2.60 Å, 3 Hf at 2.47 to 2.64 Å and 1 Sc at 2.75 Å. One Sc lies on a 7-fold site of Hf, with 7 O at 2.04 to 2.40 Å and 1 Cu at 2.75 Å. Those two atoms are 2.75 Å apart.", "energy_eV": {"HSE06": 6986.604}, "of_which_Kumagai_Oba_correction_eV": 1.191}, {"method": "HSE06", "charge": -5, "stable_for_fermi_levels_eV": null, "net_spin_μB": 1, "structure": "One Cu lies between the sites, with 2 O at 1.97 to 2.46 Å and 5 Hf at 2.46 to 2.83 Å. One Sc lies on a 7-fold site of Hf, with 7 O at 2.04 to 2.31 Å. Those two atoms are 3.10 Å apart. Of the host's other atoms, these have drawn together: Hf–O from 3.75 to 2.86 Å. Its largest moments, in μB, are 0.34 on Hf and 0.15 on Hf.", "energy_eV": {"HSE06": 6992.686}, "of_which_Kumagai_Oba_correction_eV": 1.92}, {"method": "HSE06", "charge": -6, "stable_for_fermi_levels_eV": null, "net_spin_μB": 0, "structure": "One Cu lies between the sites, with 2 O at 1.96 to 2.47 Å, 3 Hf at 2.45 to 2.67 Å and 1 Sc at 2.61 Å. One Sc lies on a 7-fold site of Hf, with 7 O at 2.14 to 2.33 Å and 1 Cu at 2.61 Å. Those two atoms are 2.61 Å apart. Of the host's other atoms, these have drawn together: O–Hf from 3.57 to 2.76 Å.", "energy_eV": {"HSE06": 6999.463}, "of_which_Kumagai_Oba_correction_eV": 2.898}], "search": {"charges_tried": [-6, -5, -4, -3, -2, -1, 0, 1, 2, 3], "r2SCAN_relaxations_in_the_small_cell": 568, "r2SCAN_relaxations_in_the_main_cell": 64, "HSE06_relaxations": 36}, "host_crystal": {"lattice": "relaxed in r²SCAN", "primitive_cell_Å": ["5.1140 0.0000 -0.0063", "0.0000 5.1815 0.0000", "-0.8642 0.0000 5.2243"], "atoms_Å": ["Hf 0.8923 0.2168 1.5230", "Hf 3.3574 4.9648 3.6950", "Hf 3.7896 2.8075 1.0828", "Hf 0.4602 2.3740 4.1351", "O -0.1845 3.8465 2.7241", "O 4.4343 1.3350 2.4938", "O 4.0022 1.2557 5.1060", "O 0.2476 3.9258 0.1120", "O 1.6318 0.8613 3.4243", "O 2.6180 4.3202 1.7937", "O 2.1859 3.4521 4.4058", "O 2.0639 1.7294 0.8121"], "static_permittivity_in_r2SCAN_xx_yy_zz": [19.8, 18.3, 15.0], "supercells": {"small": {"atoms": 96, "nearest_image_Å": 10.6}, "main": {"atoms": 144, "nearest_image_Å": 12.4, "matrix": [[-1, 2, -1], [1, 2, 1], [2, -1, -1]], "k_point": [0.23, -0.23, -0.208]}, "large": {"atoms": 288, "nearest_image_Å": 15.9}}}, "notes_on_the_results": {"notes_with_values_in_HSE06_unless_they_name_another_method": ["Sc_Hf(+1) has a state in which atoms of the host have joined or left their sites to take the further holes, which isn't counted. It would lie under the less positive charges for a Fermi level below 0.90 eV. The state that is given lies 0.98 eV above it.", "Sc_Hf(+2) has a state in which atoms of the host have joined or left their sites to take the further holes, which isn't counted. It would lie under the less positive charges for a Fermi level below 0.68 eV.", "In HSE06 the host traps a hole by itself, 0.10 eV from the band's edge, so a further one that a defect holds no more than 0.05 eV deeper isn't counted."]}, "run_times": ["search of many r²SCAN relaxations, four at a time, in the small cell, 13 runs (96 to 97 atoms): 2,122 to 4,282 s each on 16 vCPUs (AMD EPYC).", "r²SCAN relaxation, in the main cell, 65 runs: 79 to 585 s each on 8 vCPUs (AMD EPYC, Intel Xeon).", "HSE06 band edges, in the primitive cell (12 atoms): 17 s on 32 vCPUs (AMD EPYC).", "r²SCAN band edges, in the primitive cell, 2 runs (12 atoms): 8 to 42 s each on 32 vCPUs (AMD EPYC).", "HSE06 relaxation, in the main cell, 37 runs: 7 to 45 s each on one H100.", "r²SCAN relaxation, in the large cell: 94 s on 32 vCPUs (AMD EPYC).", "r²SCAN relaxation, in the large cell, 4 runs: 7 to 13 s each on one H100.", "PBE0 relaxation, in the main cell, 5 runs: 7 to 14 s each on one H100.", "PBE0 band edges, in the primitive cell (12 atoms): 15 s on 32 vCPUs (AMD EPYC)."]}